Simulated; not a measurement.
{"formula": "BaCl4", "space_group": "P-1", "property": "refractive index and optical absorption", "method": {"name": "r²SCAN+rVV10 by independent particles, moved to HSE06's gap, without excitons, local fields, phonons or spin–orbit coupling", "program": "dft", "known_error": "In our tests on 54 crystals with direct gaps over 1.2 eV, it missed the refractive index measured below the gap by 3% on average, while Abbe numbers were about a quarter too high, and absorption near the edge was often only half the measured."}, "notes": ["Local fields, which are strong in a molecule or a molecular ion, would lower the index most along its bonds, and can halve the birefringence.", "The onsets share the error of HSE06's gap. In our tests on 150 semiconductors to which it gave 1 to 4 eV, HSE06 missed the measured gap by 0.3 eV on average, and was up to about 1 eV too narrow in ionic ones.", "Coordinates of k are in the reciprocal axes of the conventional cell.", "The remaining notes are on the crystal's structure and ground state.", "The gap of a halide in r²SCAN+rVV10 is typically 25 to 35% too narrow, by our tests."], "structure": {"cell": {"a": 4.993, "b": 7.545, "c": 7.916, "alpha": 110.34, "beta": 90.52, "gamma": 93.54}, "sites": [["Ba", "2i", 0.2295, 0.3955, 0.2128], ["Cl", "2i", 0.0807, 0.019, 0.7789], ["Cl", "2i", 0.2481, 0.3686, 0.5916], ["Cl", "2i", 0.2851, 0.709, 0.039], ["Cl", "2i", 0.375, 0.8603, 0.6259]], "relaxed_in": "r²SCAN+rVV10", "starting_structure": "a calculated one from the Open Quantum Materials Database"}, "values": {"refractive_index_at_long_wavelengths": 1.91, "electronic_permittivity": 3.75, "refractive_index_at_589_nm": 1.98, "refractive_index_at_589_nm_by_polarisation": {"at 39° from b": 1.7, "at 24° from c": 1.72, "at 43° from a": 2.51}, "birefringence_at_long_wavelengths": 0.672, "birefringence_at_589_nm": 0.813, "abbe_number": 18, "onset_of_direct_absorption_at_1_per_μm_eV": 4.09, "onset_above_band_gap_eV": 0.15, "onset_of_direct_absorption_at_10_per_μm_eV": 4.19, "direct_absorption_at_589_nm_per_μm": 0, "efficiency_of_an_ideal_solar_cell_0.5_μm_thick_by_direct_absorption_percent": 0.0}, "ground_state": {"method": "r²SCAN+rVV10", "program": "dft", "energy_above_hull_meV_per_atom": 40, "magnetic_order": "none"}, "notes_on_the_results": {"notes": ["Every transition is moved up by 1.11 eV, which makes the least direct gap 4.00 eV, as in HSE06. The band gap in HSE06 is 3.95 eV, and without phonons nothing is absorbed between the two.", "The transition across r²SCAN+rVV10's least direct gap, at the zone-boundary point k = (0.5, −0.5, 0.5), is weak: its Kane energy 2|p|²/m is 0.02 eV, as a mean over polarisations. The first transition at that point whose mean Kane energy is 1 eV or more lies 0.46 eV higher.", "Some polarisation reaches 1 per μm at 4.06 eV, and at 4.51 eV all of them do, a spread of 0.44 eV. The first polarisation lies at 48° from b and the last at 37° from b, 80° apart.", "Up to 11 eV, the mean ε₂, smoothed by 0.1 eV, has peaks of 8.0 at 4.5 eV and 6.7 at 9.4 eV.", "The mean indices, the absorption, its onsets and the efficiency are from n and k averaged over the three principal polarisations, whose permittivities are the eigenvalues of the complex tensor. The electronic permittivity is the mean of those eigenvalues in the static limit, and so needn't be the mean index squared.", "At photon energies where a polarisation has a negative ε₁ and an ε₂ under 0.05, it reflects light and hardly absorbs it, so its k counts as zero in the absorption, the onsets and the efficiency."]}, "run_times": {"this_property": ["HSE06 single point with band energies (10 atoms, 45 k-points, bands at 8 k-points): 16 s on 16 vCPUs (AMD EPYC).", "r²SCAN+rVV10 single point with independent-particle optics (10 atoms, 72 k-points, 36-point k-mesh for the optics, 98 bands, k·p interpolation between the k-points): 48 s on 4 vCPUs (Intel Xeon).", "r²SCAN+rVV10 single point with independent-particle optics (10 atoms, 72 k-points, 1 k-point for the optics, 32 empty bands): 13 s on 16 vCPUs (AMD EPYC).", "Together these used 11 vCPU-minutes."]}}